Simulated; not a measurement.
{"formula": "Ba2PdAs2", "space_group": "C2/m", "property": "surface energy and work function", "of": {"face": "(2 0 -1)", "termination": "As, with Ba at 0.39 Å beneath it as cut"}, "method": {"name": "r²SCAN+rVV10 on a slab", "program": "dft", "known_error": "In our r²SCAN tests, work functions were 0.2 eV too low on average and up to 0.7 (37 faces of 16 crystals), and five elements' mean surface energies within 21% of measurement; compounds' are untested."}, "notes": ["The surface stress is rough: in our test on one face of a metal, it went from 0.8 to 1.9 N/m with the mesh and the thickness.", "The cut breaks 12.4 Ba–As (3.38 to 3.46 Å) and 2.1 As–As (2.53 Å) bonds per nm², for the two new faces together.", "The slab is bare and stoichiometric. A learned potential (PET-OMat) chose its cut and starting positions, from which r²SCAN+rVV10 relaxed it. A reconstruction may have been missed, and no other thickness was tried."], "structure": {"cell": {"a": 12.062, "b": 4.306, "c": 11.644, "beta": 109.15}, "sites": [["Ba", "4i", 0.0838, 0, 0.4012], ["Ba", "4i", 0.3031, 0, 0.8611], ["Pd", "4i", 0.4274, 0, 0.1818], ["As", "4i", 0.0395, 0, 0.9119], ["As", "4i", 0.3453, 0, 0.3532]], "relaxed_in": "r²SCAN+rVV10", "starting_structure": "a calculated one from the Alexandria database", "slab": {"atoms": 30, "thickness_A": 17.7, "surface_cell": {"a": 4.31, "b": 11.42, "gamma": 79.1}}}, "values": {"surface_energy_J_per_m2": 0.64, "work_function_eV": 3.03, "tensile_surface_stress_averaged_over_directions_N_per_m": 0.5, "outer_atoms_move_out_from_slab_middle_A": {"As": -0.15}}, "ground_state": {"method": "r²SCAN+rVV10", "program": "dft", "energy_above_hull_meV_per_atom": 32, "magnetic_order": "none"}, "run_times": {"this_property": ["The learned potential PET-OMat, first guess at the structure, which DFT may not use (10 atoms): 6 s on 4 vCPUs (AMD EPYC).", "The learned potential PET-OMat, screening and relaxations of candidate slabs, 3 runs (at most 112 atoms): from 48 s (1 face) to 3.4 min (14 faces) on 16 vCPUs (AMD EPYC), summing to 5.3 min.", "r²SCAN+rVV10 relaxation in a fixed cell, 4 runs (cell with vacuum): from 19 s (10 atoms, 81 k-points, 5 steps) to 4.2 min (30 atoms, 36 k-points, 5 steps) on 16 vCPUs (Intel Xeon), summing to 9.3 min.", "r²SCAN+rVV10 single point, 7 runs: from 26 s (10 atoms, 169 k-points, cell with vacuum) to 2.4 min (30 atoms, 65 k-points, cell with vacuum) on 16 vCPUs (Intel Xeon), summing to 10 min.", "Together these used 6.7 vCPU-hours.", "These runs were for 4 cuts of its faces together."]}}